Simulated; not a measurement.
{"material": "amorphous In₃₁Sn₃₁Si₂₈Mg₁₀ oxide", "family": "amorphous oxide semiconductors", "design": {"base": "In", "second": "Si", "second_percent": 28, "third": "Mg", "third_percent": 10, "fourth": "Sn", "fourth_percent": 31}, "nominal_atomic_percent": {"In": 11.29, "Mg": 3.64, "O": 63.57, "Si": 10.2, "Sn": 11.29}, "method": "One cell of this glass, which learned potentials quenched from the melt and DFT then relaxed. One cell's values scatter about the glass's. Springs kept the hot anions from pairing. So fast a quench leaves more disorder than a real glass has, and the composition may really crystallise or unmix. VASP then calculated the cells in r²SCAN+rVV10 at one k-point, without spin. A cell counts as relaxed if no force is over 0.15 eV/Å. A learned potential proposes how the ions follow a strain or a field, and directions in which it slides are pinned. That can leave one cell's modulus a fifth too high. The moduli are Voigt's averages, an upper bound. Neighbours are counted within 1.32 times the cation's usual distance to its three nearest anions, and their means are over the cations. The mean bond length averages each kind of bond's median. The formation energy is from the elements' crystals and molecules, whose runs had their own cutoff and k-meshes, with no correction. The electrons' responses are plain r²SCAN's. The spectrum is of independent electrons on a finer mesh, with the empty bands raised by HSE06's shift. Tauc's line is fitted where α is 30,000 to 200,000 per cm, and no gap is given where it ends well below the cells' lowest transitions. The index is at 633 nm, from ε∞ in a finite field, with that spectrum's dispersion.", "check_against_measurements": {"summary": "Against measurements on dense films and bulk glasses of oxides and oxynitrides, this method's mean error, and its root-mean-square error in a change, were: density 1% low and 5% (45 cases); Young's modulus 18% low and 21% (29 cases); index 1% high and 3% (34 cases); dielectric constant κ 3% low and 37% (76 cases); Tauc gap 13% low and 23% (31 cases, and 1 with no value). Over amorphous materials of all sorts, they were 1% high and 2% for 50 bond lengths, and 1% high and 13% for 53 coordination numbers. No formation energy or thermal conductivity was compared.", "properties": {"density": {"bar": "met", "least_change_taken_as_resolved": "12%"}, "Young's modulus": {"bar": "missed, with an error in a change of 21% (23% among films), against a bar of 11% and 64% for predicting no change", "least_change_taken_as_resolved": "26%"}, "refractive index": {"bar": "missed, with an error in a change of 4.1% among films, against a bar of 3.5% and 19% for predicting no change", "least_change_taken_as_resolved": "7%"}, "dielectric constant κ": {"bar": "missed, with an error in a change of 37% (45% among films), against a bar of 15% and 90% for predicting no change", "least_change_taken_as_resolved": "57%"}, "mean bond length": {"bar": "missed, with an error in a change of 2.7% among films, against a bar of 2% and 22% for predicting no change", "least_change_taken_as_resolved": "4%"}, "mean coordination number": {"bar": "missed, with an error in a change of 13% (15% among films), against a bar of 10% and 69% for predicting no change", "least_change_taken_as_resolved": "17%"}}}, "atoms_in_the_cell": {"In": 12, "Mg": 3, "O": 65, "Si": 10, "Sn": 12}, "density_g_per_cm3": 5.369, "youngs_modulus_gpa": 105.002, "mean_coordination": 5.27, "mean_bond_length_angstrom": 2.01, "formation_energy_ev_per_atom": -2.168, "static_dielectric_constant": 12.777, "refractive_index": 1.901, "tauc_gap_ev": 3.091, "bulk_modulus_gpa": 102.295, "shear_modulus_gpa": 39.506, "electronic_dielectric_constant": 3.487, "hse06_gap_between_levels_at_gamma_ev": 2.74, "failures": [], "structure_from_the_learned_potential": {"cubic_cell_side_angstrom": 10.924, "positions_angstrom": {"In": [[8.612, 2.95, 3.653], [2.729, 7.957, 5.504], [9.884, 0.454, 2.009], [2.59, 7.24, 0.189], [6.22, 0.136, 8.994], [8.75, 8.276, 8.277], [10.391, 3.562, 10.32], [6.273, 5.666, 6.988], [1.101, 9.187, 8.64], [0.376, 6.476, 2.928], [2.547, 9.609, 2.783], [4.922, 8.172, 8.449]], "Mg": [[7.892, 5.424, 0.721], [5.68, 8.014, 1.572], [2.906, 4.343, 1.234]], "O": [[5.26, 1.568, 6.297], [3.948, 9.295, 4.362], [1.755, 5.828, 1.601], [1.281, 3.972, 7.159], [7.981, 1.409, 2.425], [1.414, 8.132, 3.747], [2.832, 8.093, 9.06], [0.325, 0.986, 6.475], [9.996, 5.826, 1.154], [5.732, 9.963, 7.312], [7.227, 5.273, 5.275], [4.293, 3.987, 6.71], [10.266, 1.599, 0.168], [10.153, 2.609, 8.387], [6.733, 9.674, 1.489], [7.843, 9.744, 9.723], [7.994, 1.331, 8.528], [4.911, 9.804, 10.02], [6.716, 1.252, 10.766], [6.13, 4.718, 10.63], [0.568, 7.808, 10.804], [7.009, 7.421, 7.873], [2.177, 6.316, 6.694], [1.207, 0.283, 1.92], [7.616, 7.143, 1.748], [1.59, 0.085, 4.384], [7.589, 8.849, 4.89], [4.407, 10.714, 1.695], [1.988, 2.718, 1.639], [7.397, 3.943, 7.929], [9.957, 9.962, 8.086], [9.809, 3.253, 5.551], [4.779, 7.728, 6.311], [5.278, 2.299, 8.732], [8.45, 3.792, 10.734], [0.78, 5.06, 4.599], [5.319, 2.527, 1.682], [3.846, 7.43, 2.093], [10.151, 9.872, 5.146], [10.464, 2.058, 3.217], [5.828, 2.998, 4.143], [5.778, 7.006, 3.539], [5.979, 0.277, 4.134], [2.692, 2.932, 4.53], [7.722, 1.851, 5.418], [10.761, 7.602, 8.09], [2.691, 9.325, 0.632], [5.386, 7.249, 10.673], [1.432, 2.945, 9.851], [0.841, 0.343, 9.323], [9.884, 5.646, 6.498], [8.927, 7.282, 10.313], [3.408, 6.038, 4.458], [3.298, 0.827, 10.491], [9.476, 7.402, 4.054], [9.864, 10.058, 0.334], [9.365, 4.949, 3.756], [7.164, 4.466, 2.491], [9.155, 9.562, 2.735], [4.533, 4.828, 2.506], [4.908, 5.917, 8.507], [3.537, 5.355, 10.638], [10.884, 5.467, 9.636], [1.551, 9.48, 6.525], [3.024, 1.71, 7.519]], "Si": [[9.106, 9.005, 4.259], [10.412, 6.644, 10.731], [4.329, 6.346, 3.187], [5.003, 5.773, 10.112], [4.41, 2.479, 7.345], [10.205, 4.792, 5.185], [0.651, 10.55, 5.669], [5.717, 3.694, 2.678], [6.141, 1.646, 4.988], [3.848, 10.375, 0.169]], "Sn": [[2.611, 4.561, 5.659], [9.518, 0.253, 9.575], [0.544, 5.831, 7.706], [6.221, 0.692, 1.783], [7.707, 6.328, 3.698], [1.162, 2.057, 7.962], [5.672, 9.357, 5.387], [8.344, 8.832, 0.708], [6.877, 3.039, 9.769], [8.644, 2.641, 7.065], [1.498, 1.882, 3.405], [1.514, 1.342, 0.174]]}}, "structure_relaxed_by_dft": {"cubic_cell_side_angstrom": 10.907, "positions_angstrom": {"In": [[8.6, 2.943, 3.647], [2.718, 7.955, 5.495], [9.878, 0.444, 2.008], [2.584, 7.225, 0.193], [6.214, 0.133, 8.966], [8.726, 8.274, 8.251], [10.393, 3.574, 10.356], [6.254, 5.648, 6.97], [1.107, 9.178, 8.638], [0.377, 6.46, 2.924], [2.543, 9.582, 2.769], [4.91, 8.156, 8.428]], "Mg": [[7.878, 5.408, 0.716], [5.676, 7.996, 1.579], [2.899, 4.322, 1.22]], "O": [[5.261, 1.573, 6.302], [3.934, 9.306, 4.352], [1.76, 5.807, 1.612], [1.273, 3.97, 7.155], [7.975, 1.395, 2.423], [1.405, 8.118, 3.742], [2.823, 8.06, 9.049], [0.314, 1.0, 6.475], [9.981, 5.771, 1.13], [5.73, 9.952, 7.283], [7.218, 5.254, 5.261], [4.289, 3.988, 6.697], [10.251, 1.598, 0.179], [10.131, 2.612, 8.406], [6.722, 9.657, 1.48], [7.821, 9.72, 9.706], [7.98, 1.319, 8.495], [4.902, 9.784, 9.987], [6.729, 1.239, 10.744], [6.122, 4.714, 10.624], [0.559, 7.794, 10.82], [6.995, 7.401, 7.85], [2.181, 6.317, 6.694], [1.204, 0.267, 1.917], [7.616, 7.128, 1.739], [1.584, 0.088, 4.388], [7.577, 8.822, 4.87], [4.401, 10.693, 1.686], [1.991, 2.703, 1.649], [7.379, 3.94, 7.92], [9.932, 9.964, 8.063], [9.803, 3.248, 5.556], [4.768, 7.714, 6.288], [5.255, 2.305, 8.735], [8.437, 3.781, 10.713], [0.783, 5.054, 4.6], [5.319, 2.527, 1.654], [3.831, 7.437, 2.095], [10.131, 9.866, 5.137], [10.451, 2.062, 3.213], [5.8, 2.986, 4.128], [5.771, 6.997, 3.525], [5.975, 0.271, 4.132], [2.69, 2.929, 4.53], [7.711, 1.862, 5.411], [10.743, 7.603, 8.095], [2.677, 9.315, 0.615], [5.371, 7.237, 10.668], [1.446, 2.952, 9.855], [0.852, 0.344, 9.311], [9.863, 5.649, 6.498], [8.908, 7.266, 10.288], [3.402, 6.03, 4.458], [3.305, 0.836, 10.469], [9.475, 7.385, 4.041], [9.852, 10.039, 0.318], [9.358, 4.94, 3.749], [7.155, 4.461, 2.485], [9.148, 9.534, 2.718], [4.522, 4.825, 2.494], [4.9, 5.907, 8.492], [3.524, 5.337, 10.617], [10.874, 5.459, 9.61], [1.54, 9.466, 6.525], [3.01, 1.705, 7.5]], "Si": [[9.098, 8.987, 4.247], [10.39, 6.627, 10.705], [4.314, 6.338, 3.182], [4.99, 5.763, 10.098], [4.398, 2.48, 7.341], [10.189, 4.787, 5.185], [0.641, 10.543, 5.673], [5.706, 3.692, 2.664], [6.131, 1.644, 4.984], [3.843, 10.357, 0.157]], "Sn": [[2.604, 4.559, 5.656], [9.504, 0.271, 9.554], [0.548, 5.836, 7.694], [6.215, 0.691, 1.772], [7.7, 6.318, 3.691], [1.156, 2.067, 7.963], [5.663, 9.344, 5.364], [8.329, 8.817, 0.69], [6.859, 3.036, 9.762], [8.636, 2.645, 7.065], [1.497, 1.875, 3.411], [1.519, 1.333, 0.176]]}}, "run_times": ["melt and quench on the learned potential PET-MAD-S 1.6 (with VASP's single points, to correct its pressure), 6 runs (96 to 104 atoms): 3,908 to 8,486 s each on 16 vCPUs (AMD EPYC).", "r²SCAN+rVV10 relaxation in VASP, 6 runs (96 to 104 atoms): 456 to 3,517 s each on 16 vCPUs (AMD EPYC, Intel Xeon).", "r²SCAN response to a field in VASP, 4 runs (96 to 104 atoms): 1,126 to 2,889 s each on 16 vCPUs (AMD EPYC, Intel Xeon).", "r²SCAN+rVV10 force constants in VASP, 4 runs (96 to 104 atoms): 705 to 1,386 s each on 16 vCPUs (AMD EPYC).", "r²SCAN+rVV10 elastic constants in VASP, 6 runs (96 to 104 atoms): 1,229 to 2,309 s each on 16 vCPUs (AMD EPYC).", "HSE06 levels in VASP, 4 runs (96 to 104 atoms): 170 to 356 s each on 16 vCPUs (AMD EPYC, Intel Xeon).", "r²SCAN optical spectrum in VASP, 4 runs (96 to 104 atoms): 811 to 1,772 s each on 16 vCPUs (AMD EPYC, Intel Xeon)."]}